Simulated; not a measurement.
{"formula": "Zr2NiRhCu2In2", "space_group": "P-4m2", "property": "Bader charges", "method": {"name": "r²SCAN, with Bader's analysis of the density", "program": "our DFT code", "known_error": "In our tests on over 100 crystals, our DFT code's and VASP's mean charges of an element differed by 0.01 e in the median, and by about 0.3 e at most, in perchlorates, where our DFT code's match a calculation with all the electrons."}, "notes": ["Sites are numbered by element in the order of the structure's list, and are given only where an element's atoms differ by 0.05 e or more.", "A Bader charge is not an oxidation state: in a salt it's usually smaller, and in an alloy it also counts how the atoms share the space.", "Our own script averages the atoms' charges, and gives any maximum of the density on a bond between two like atoms of a non-metal or metalloid to those atoms.", "Electrons between the atoms, as in an electride, count as an atom's unless the density has a maximum there."], "values": {"mean_charges_e": {"Zr": 1.54, "Ni": -0.9, "Rh": -1.3, "Cu": -0.5, "In": 0.07}, "charges_of_unlike_sites_e": {"Cu1": -0.53, "Cu2": -0.47}, "mean_basin_volumes_Å3": {"Zr": 13.9, "Ni": 16.3, "Rh": 20.5, "Cu": 14.9, "In": 18.0}}, "structure": {"cell": {"a": 4.509, "c": 6.413}, "sites": [["Zr", "2g", 0, 0.5, 0.2461], ["Ni", "1a", 0, 0, 0], ["Rh", "1c", 0.5, 0.5, 0.5], ["Cu", "1b", 0.5, 0.5, 0], ["Cu", "1d", 0, 0, 0.5], ["In", "2g", 0, 0.5, 0.7569]], "relaxed_in": "r²SCAN", "starting_structure": "a calculated one from the Open Quantum Materials Database"}, "ground_state": {"method": "r²SCAN", "program": "our DFT code", "energy_above_hull_meV_per_atom": 30, "magnetic_order": "none"}, "run_times": {"this_property": ["Our DFT code, r²SCAN single point with Bader charges (8 atoms, 640 k-points): 49 s on 4 vCPUs (AMD EPYC)."]}}